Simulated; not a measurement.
{"formula": "Ba2ScTaSe6", "space_group": "R-3m", "property": "band gap", "method": {"name": "HSE06, without phonons or spin–orbit coupling, but for the values that name the coupling", "program": "dft", "known_error": "In our tests on 27 semiconductors to which it gave under 1 eV, HSE06 missed the measured gap by 0.2 eV on average."}, "notes": ["The change that spin–orbit coupling makes to the gap is from HSE06 made self-consistent with it."], "caution": "Some of these results are doubtful; see the notes after them.", "values": {"band_gap_eV": 0.22, "gap_type": "direct", "valence_top_at": "Γ", "conduction_bottom_at": "Γ", "least_direct_gap_eV": 0.22, "band_gap_with_spin_orbit_eV": 0.22, "least_direct_gap_with_spin_orbit_eV": 0.22}, "structure": {"cell": {"a": 7.196, "c": 36.665}, "sites": [["Ba", "6c", 0, 0, 0.126], ["Ba", "6c", 0, 0, 0.2947], ["Sc", "6c", 0, 0, 0.4147], ["Ta", "3a", 0, 0, 0], ["Ta", "3b", 0, 0, 0.5], ["Se", "18h", 0.1641, 0.8359, 0.0403], ["Se", "18h", 0.164, 0.836, 0.2074]], "relaxed_in": "r²SCAN+rVV10", "starting_structure": "a calculated one from the Alexandria database"}, "ground_state": {"method": "r²SCAN+rVV10", "program": "dft", "energy_above_hull_meV_per_atom": 64, "band_gap_eV": 0.0, "band_gap_with_spin_orbit_eV": 0.0, "magnetic_order": "none"}, "notes_on_the_results": {"notes": ["In so narrow a gap the coupling may have inverted the bands, which this calculation doesn't check.", "The remaining notes are on the crystal's structure and ground state.", "The ground state's bands, in r²SCAN+rVV10, touch or overlap only slightly, and that functional can close a real gap."]}, "run_times": {"this_property": ["HSE06 single point with band energies, 9 runs (20 atoms): from 42 s (16 k-points, bands at 3 k-points) to 91 s (32 k-points, bands at 3 k-points) on 16 vCPUs (AMD EPYC), summing to 9.6 min.", "HSE06 single point, 3 runs (20 atoms): from 23 s (16 k-points) to 32 s (32 k-points) on 16 vCPUs (AMD EPYC), summing to 86 s.", "HSE06+SOC single point with band energies, 3 runs (20 atoms, 25 k-points): from 16 min (bands at 2 k-points) to 22 min (bands at 3 k-points) on 8 vCPUs (AMD EPYC), summing to 59 min.", "Together these used 11 vCPU-hours."]}}